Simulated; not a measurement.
{"material": "amorphous Si₅₁B₂₇Na₂₂ oxide", "nominal_atomic_percent": {"B": 10.65, "Na": 8.68, "O": 60.55, "Si": 20.12}, "how_its_cells_were_made": "The learned potential PET-MAD-S 1.6 cooled 6 melts of about 100 atoms (starting temperature 3900 to 4500 K) at 110 to 120 K/ps, with its pressure corrected to DFT's, to 45% of their starting temperature, and then to 300 K in a few ps. VASP, in r²SCAN+rVV10 without spin, then relaxed each glass's atoms and volume at 0 K. Springs kept the hot anions from pairing. So fast a quench leaves more disorder than a real glass has, and the composition may really crystallise or unmix.", "caution": "Some of these results are doubtful; see the notes after them.", "cell": "Number 2 of 6. One cell's values scatter about the glass's.", "atoms_in_the_cell": {"B": 10, "Na": 8, "O": 59, "Si": 20}, "structure": {"method": "A learned potential's quench, last relaxed in r²SCAN+rVV10 by our DFT code.", "cubic_cell_side_angstrom": 10.949, "positions_angstrom": {"B": [[0.67, 7.23, 2.7], [9.16, 4.58, 6.88], [5.54, 3.04, 9.81], [6.95, 8.54, 6.91], [2.62, 1.56, 0.26], [4.74, 0.68, 10.07], [0.08, 0.83, 10.64], [1.38, 5.72, 3.65], [8.73, 10.24, 6.77], [5.56, 7.36, 5.06]], "Na": [[7.58, 6.85, 3.17], [9.76, 6.08, 9.21], [3.67, 9.43, 7.97], [3.1, 4.62, 1.68], [9.9, 7.51, 5.49], [3.62, 8.1, 2.13], [9.31, 1.62, 8.11], [1.13, 8.85, 9.48]], "O": [[4.84, 3.49, 8.72], [3.45, 5.1, 7.04], [3.41, 0.81, 10.22], [5.27, 10.38, 9.82], [8.97, 8.41, 3.64], [9.44, 5.81, 6.94], [1.28, 1.0, 0.25], [0.32, 1.88, 3.76], [6.24, 3.94, 10.57], [3.26, 1.47, 1.57], [5.79, 1.64, 5.64], [0.27, 10.56, 5.16], [6.01, 4.76, 6.75], [4.97, 6.17, 8.8], [7.97, 10.05, 9.68], [8.05, 0.4, 6.3], [8.88, 9.19, 1.03], [2.71, 5.38, 9.89], [9.93, 10.43, 7.36], [0.72, 1.34, 7.08], [5.63, 1.73, 10.12], [7.52, 3.43, 1.94], [4.71, 8.28, 4.55], [2.61, 3.04, 0.02], [1.79, 10.77, 3.07], [10.22, 1.93, 10.23], [3.51, 1.55, 4.18], [1.85, 3.22, 8.46], [2.3, 5.8, 4.74], [1.56, 9.74, 7.43], [10.51, 10.55, 10.39], [6.45, 8.02, 10.41], [4.59, 6.41, 0.42], [0.17, 6.53, 3.78], [8.84, 4.18, 10.74], [9.46, 3.79, 3.73], [4.27, 3.98, 4.89], [3.19, 8.01, 9.69], [9.9, 8.13, 9.7], [6.52, 10.35, 4.41], [10.57, 3.12, 1.54], [8.22, 8.98, 6.69], [1.78, 3.46, 5.86], [4.24, 10.52, 5.64], [6.96, 4.07, 4.38], [5.91, 7.91, 2.12], [1.16, 4.34, 3.24], [3.38, 1.71, 6.88], [1.87, 6.56, 2.43], [4.28, 10.33, 2.96], [7.83, 1.66, 3.94], [6.45, 7.62, 6.04], [6.21, 8.97, 7.97], [0.18, 8.31, 2.07], [0.38, 4.36, 10.24], [10.13, 10.66, 2.75], [8.88, 3.36, 6.92], [5.55, 6.14, 4.5], [7.18, 5.91, 0.96]], "Si": [[3.82, 6.6, 9.91], [7.97, 3.2, 3.49], [4.21, 1.21, 5.6], [7.43, 4.35, 0.6], [6.51, 9.38, 9.54], [7.07, 0.79, 5.07], [2.9, 4.6, 5.59], [1.94, 3.98, 9.86], [3.18, 0.6, 2.88], [10.25, 3.38, 0.01], [9.69, 9.1, 2.44], [5.72, 4.66, 5.16], [4.83, 4.88, 7.87], [1.91, 2.41, 7.09], [6.04, 7.14, 0.78], [0.36, 0.27, 3.68], [0.51, 10.68, 6.77], [10.89, 3.31, 3.11], [4.98, 9.85, 4.34], [9.33, 9.4, 10.42]]}}, "density": {"method": "The volume that VASP's r²SCAN+rVV10 gave after the learned potential's quench.", "known_error": "It was 4% from the measured density (root mean square) in 45 oxide glasses and dense films.", "g_per_cm3": 2.27}, "thermal_conductivity": {"method": "Calculated by the harmonic theory of Allen and Feldman, in r²SCAN+rVV10 without spin, by our plane-wave PAW DFT code. That relaxed the cell's atoms again at its volume, to 0.003 eV/Å, and found its force constants by perturbation theory, at 500 eV and Γ. They were interpolated to 4×4×4 wavevectors, with the long-ranged forces of the Born charges. A mode's diffusivity sums its couplings to the others by the heat flux, and we gave that sum's delta function a Gaussian's standard deviation of 1.5 meV, which is four spacings of the lower half of the modes. The modes have Bose–Einstein statistics, and the structure is frozen at every temperature. Anharmonicity, the long free paths of sound waves, any electrons' heat and a film's interfaces are left out.", "known_error": "It usually reads low, and it failed its check on films. For about 55 bulk oxide glasses at room temperature, it gave a median 0.8 of the measured value, and 0.65 to 1.1 for eight in ten. About a quarter of those were measured as diffusivities, which we multiplied by our own heat capacities. For 19 oxide and nitride films the median was 0.8 too, but that range was 0.5 to 1.6, and it predicted the changes between one laboratory's films no better than assuming none. In–Zn and In–Ga–Zn oxides read 0.45 to 0.75, and no oxide of Hf or Zr could be checked. Other temperatures are nearly unchecked, and the cold values can be much lower still, as Si₃N₄'s was at 100 K.", "cautions": ["Some of these results are doubtful; see the notes after them."], "at_300_k_w_per_m_k": 0.784, "along_x_y_and_z_at_300_k_w_per_m_k": [0.849, 0.791, 0.711], "by_temperature_w_per_m_k": {"100 K": 0.417, "150 K": 0.556, "200 K": 0.655, "250 K": 0.728, "300 K": 0.784, "400 K": 0.863, "500 K": 0.914, "600 K": 0.948}, "notes_on_the_results": {"cautions": ["In this cell, some interpolated modes away from Γ are imaginary, and are left out."]}}, "dielectric_response": {"method": "Perturbation theory in r²SCAN+rVV10 by our DFT code, on a shifted 2×2×2 mesh, with the ions' part from the harmonic modes at Γ. One soft mode can dominate that part in a cell.", "known_error": "These weren't themselves checked against measurements. In 356 oxide cells both constants were a median 2% above those of a method in VASP, whose static constant erred by about 25% against measured oxides. That one was 1.6 to 1.8 times too high for five of nine films with much La or Zr, and only 0.4 to 0.6 of the four highest measured constants, those of Nb₂O₅, SrTa₂O₆, LaLuO₃ and a bismuth borate.", "electronic_dielectric_constant": 2.22, "static_dielectric_constant": 5.13, "mean_born_charges_e": {"B": 2.19, "Na": 1.09, "O": -1.59, "Si": 3.16}}, "notes_on_the_results": {"caution": ["In this cell, as last relaxed in r²SCAN+rVV10 by our DFT code, boron has only two neighbours within 2 Å at 1 of 10 sites. The learned potential's fast quench often leaves such atoms, which a real glass needn't have. In r²SCAN+rVV10, cells with them typically have a harmonic mode at 1,800 to 2,100 cm⁻¹, which cells without them lack."]}, "run_times": ["r²SCAN+rVV10 relaxation, perturbation theory with a field and Allen–Feldman sums in our DFT code (97 atoms): 373 s on 16 vCPUs (AMD EPYC)."]}